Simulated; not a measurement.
{"formula": "K3AuSe2", "space_group": "R-3c", "property": "Bader charges", "method": {"name": "r²SCAN+rVV10, with Bader's analysis of the density", "program": "our DFT code", "known_error": "In our tests on over 100 crystals, our DFT code's and VASP's mean charges of an element differed by 0.01 e in the median, and by about 0.3 e at most, in perchlorates, where our DFT code's match a calculation with all the electrons."}, "notes": ["A Bader charge is not an oxidation state: in a salt it's usually smaller, and in an alloy it also counts how the atoms share the space.", "Our own script averages the atoms' charges, and gives any maximum of the density on a bond between two like atoms of a non-metal or metalloid to those atoms.", "The values leave out spin–orbit coupling.", "The remaining notes are on the crystal's structure and ground state.", "The gap in r²SCAN+rVV10 is typically 20 to 30% too narrow, by our tests.", "With spin–orbit coupling a gap in r²SCAN+rVV10 is usually too narrow, so it needn't be nearer the real one than the gap without."], "structure": {"cell": {"a": 8.836, "c": 18.083}, "sites": [["K", "18e", 0.2908, 0, 0.25], ["Au", "6b", 0, 0, 0], ["Se", "12c", 0, 0, 0.1344]], "relaxed_in": "r²SCAN+rVV10", "starting_structure": "a measured one from the Crystallography Open Database"}, "values": {"mean_charges_e": {"K": 0.8, "Au": -0.31, "Se": -1.04}, "mean_basin_volumes_Å3": {"K": 23.6, "Au": 38.5, "Se": 45.7}}, "ground_state": {"method": "r²SCAN+rVV10", "program": "our DFT code", "energy_above_hull_meV_per_atom": 0, "magnetic_order": "none"}, "run_times": {"this_property": ["Our DFT code, r²SCAN+rVV10 single point with Bader charges (12 atoms, 98 k-points): 28 s on 4 vCPUs (AMD EPYC)."]}}